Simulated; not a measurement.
{"material": "amorphous La₀.₉Hf₀.₁O₁.₅₅ on InAlAs₂", "family": "amorphous insulators on silicon, germanium and other cubic channels", "design": {"channel": "InAlAs2", "host": "La", "guest": "Hf", "share": 0.1, "nitrogen": 0}, "what": "one periodic stack of amorphous La₀.₉Hf₀.₁O₁.₅₅ and InAlAs₂(001), with two interfaces", "formula": "Al24Hf5In24La44As40O88", "method": "A stack is periodic, with two abrupt interfaces on InAlAs₂(001), and has no native oxide, interlayer, hydrogen or fixed charge. Both of the channel's faces end in Al and In. The insulator has just enough extra anions to take the electrons of the faces' cut bonds. The channel is an unstrained, ordered cell of eight atoms, and not a random alloy. The insulator was melted and quenched between the faces by the learned potential PET-MAD, with every mass set to 25 u, under restraints that keep the channel whole, its back bonds free of anions, the anions apart and the film unpolarised. Then r²SCAN relaxed it for up to about eight steps at one k-point, with the channel's inner planes held, and lined up the two sides by the potentials at their atoms. The insulator's edges are medians over 6 cells of the glass alone, which PET-MAD quenched and r²SCAN relaxed. They are from PBE0 with 1/ε∞ of exact exchange, in one snapshot of PET-MAD's zero-point and 300 K vibrations. The channel's edges are HSE06's at r²SCAN's lattice, with the valence edge raised as spin–orbit coupling raises r²SCAN's. The code is our DFT code, but for the channel's lattice and spin–orbit shift and the glass's ε∞, which are VASP's.", "check_against_measurements": {"summary": "This method failed its check, against internal photoemission from one group on 12 channels and photoemission from seven groups on silicon. Between channels, a change in the insulator's conduction edge over the channel's valence edge was 0.68 eV off (root mean square), where 0.5 was allowed and predicting no change gives 0.70. A change of insulator was 0.69 eV off for electrons, against 0.64, and 0.87 for holes, against 0.92. Without silica, both were about twice as far off as predicting no change. Against internal photoemission, the conduction edges of insulators other than silica lay 0.5 eV too low on silicon, on average, and 0.5 eV too high on germanium. Barriers for holes were 0.7 eV too high on average, and Al₂O₃'s and HfO₂'s on silicon 0.9 to 2.3 eV too high. Nine of the alloy channels weren't compared, SiGe among them. The channel's gap, which the barrier for electrons subtracts, is unchecked, as are the density, the permittivity and the bonds.", "properties": {}}, "caveats": ["The potential feels no long-range field, and it sets where the ions near the interface end up, and so the interface's dipole. Melting eight pairs again in r²SCAN moved their mean barriers by up to 0.7 eV, and the standard errors leave that out.", "A stack has a gap if r²SCAN gives it over 0.3 eV at its one k-point. The others are averaged in, and the mean is unsound if they are the majority.", "By our own rule, a cell is partly crystallised if its cations' strongest Bragg peak is over half a perfect crystal's. Glassy ones have 0.15 to 0.4 of it, and some lie between.", "The hybrid's gaps of these glasses can miss those of real films by about 2 eV either way. Silica's is 9.9 eV against a measured 8.9 (Afanas'ev and Stesmans, 2000)."], "this_stack": {"electron_barrier_ev": 1.947, "hole_barrier_ev": 1.85, "r2scan_gap_at_one_k_point_ev": 2.11}, "mean_of_all_stacks": {"electron_barrier_ev": 1.807, "hole_barrier_ev": 1.991, "percent_with_a_gap": 100.0}, "partly_crystallised": false, "strongest_bragg_peak_of_the_cations": 0.32, "mean_atom_of_the_channel_faces": {"bonds_to_insulator_anions": 2.125, "bonds_to_insulator_cations": 0.0, "bonds_along_the_face": 0.0, "share_with_under_four_bonds": 0.0}, "largest_force_left_ev_angstrom": 0.12, "quench_ps": 13.8, "structure_from_learned_potential": {"lattice_angstrom": [[11.771, 0.0, 0.0], [0.0, 11.771, 0.0], [0.0, 0.0, 33.44]], "sites_fractional": [["Al", 0.9952, 0.9773, 0.4391], ["In", 0.2718, 0.2753, 0.4447], ["Al", 0.008, 0.5322, 0.445], ["In", 0.2353, 0.7326, 0.4311], ["Al", 0.5061, 0.0251, 0.4341], ["In", 0.738, 0.2207, 0.4437], ["Al", 0.4733, 0.4922, 0.4509], ["In", 0.7689, 0.7652, 0.4383], ["As", 0.105, 0.3738, 0.4041], ["As", 0.3817, 0.1417, 0.3933], ["As", 0.1123, 0.8721, 0.3907], ["As", 0.3932, 0.6184, 0.3965], ["As", 0.6132, 0.3766, 0.4057], ["As", 0.8886, 0.1204, 0.3979], ["As", 0.6102, 0.8741, 0.397], ["As", 0.8857, 0.6272, 0.3941], ["Al", 0.0006, 0.2498, 0.3541], ["In", 0.2519, 0.0037, 0.3511], ["Al", 0.9975, 0.7484, 0.3491], ["In", 0.2437, 0.494, 0.3543], ["Al", 0.5058, 0.2582, 0.3524], ["In", 0.7502, 0.0003, 0.3521], ["Al", 0.5, 0.7485, 0.3516], ["In", 0.7445, 0.4951, 0.3543], ["As", 0.1142, 0.125, 0.308], ["As", 0.3858, 0.375, 0.308], ["As", 0.1142, 0.625, 0.308], ["As", 0.3858, 0.875, 0.308], ["As", 0.6142, 0.125, 0.308], ["As", 0.8858, 0.375, 0.308], ["As", 0.6142, 0.625, 0.308], ["As", 0.8858, 0.875, 0.308], ["Al", 0.0, 0.0, 0.264], ["In", 0.25, 0.25, 0.264], ["Al", 0.0, 0.5, 0.264], ["In", 0.25, 0.75, 0.264], ["Al", 0.5, 0.0, 0.264], ["In", 0.75, 0.25, 0.264], ["Al", 0.5, 0.5, 0.264], ["In", 0.75, 0.75, 0.264], ["As", 0.1142, 0.375, 0.22], ["As", 0.3858, 0.125, 0.22], ["As", 0.1142, 0.875, 0.22], ["As", 0.3858, 0.625, 0.22], ["As", 0.6142, 0.375, 0.22], ["As", 0.8858, 0.125, 0.22], ["As", 0.6142, 0.875, 0.22], ["As", 0.8858, 0.625, 0.22], ["Al", 0.0, 0.25, 0.176], ["In", 0.25, 0.0, 0.176], ["Al", 0.0, 0.75, 0.176], ["In", 0.25, 0.5, 0.176], ["Al", 0.5, 0.25, 0.176], ["In", 0.75, 0.0, 0.176], ["Al", 0.5, 0.75, 0.176], ["In", 0.75, 0.5, 0.176], ["As", 0.1142, 0.125, 0.132], ["As", 0.3858, 0.375, 0.132], ["As", 0.1142, 0.625, 0.132], ["As", 0.3858, 0.875, 0.132], ["As", 0.6142, 0.125, 0.132], ["As", 0.8858, 0.375, 0.132], ["As", 0.6142, 0.625, 0.132], ["As", 0.8858, 0.875, 0.132], ["Al", 0.007, 0.9919, 0.0898], ["In", 0.2516, 0.2525, 0.0875], ["Al", 0.0012, 0.4986, 0.0872], ["In", 0.2557, 0.7439, 0.0868], ["Al", 0.5054, 0.9972, 0.0887], ["In", 0.7509, 0.2487, 0.0878], ["Al", 0.4953, 0.5025, 0.0882], ["In", 0.759, 0.7428, 0.087], ["As", 0.1209, 0.3805, 0.0412], ["As", 0.3925, 0.1226, 0.045], ["As", 0.115, 0.8667, 0.0424], ["As", 0.3866, 0.6199, 0.0394], ["As", 0.6109, 0.3771, 0.0449], ["As", 0.8959, 0.1182, 0.048], ["As", 0.6301, 0.8829, 0.0435], ["As", 0.9056, 0.6296, 0.0404], ["Al", 0.0193, 0.2286, 0.0038], ["In", 0.2337, 0.0183, 0.0063], ["Al", 0.0265, 0.7697, 0.9814], ["In", 0.232, 0.5092, 0.9873], ["Al", 0.5004, 0.2471, 0.9998], ["In", 0.7992, 0.9718, 0.0015], ["Al", 0.5316, 0.7432, 0.0023], ["In", 0.7408, 0.5231, 0.0075], ["O", 0.9211, 0.8865, 0.8778], ["O", 0.2681, 0.9989, 0.5501], ["O", 0.1159, 0.1371, 0.9798], ["O", 0.6273, 0.6465, 0.9813], ["La", 0.5524, 0.3525, 0.606], ["La", 0.2634, 0.2274, 0.9307], ["La", 0.046, 0.726, 0.875], ["La", 0.3246, 0.5298, 0.5363], ["O", 0.9885, 0.5028, 0.6538], ["O", 0.0686, 0.7196, 0.6229], ["O", 0.8645, 0.9747, 0.6602], ["La", 0.3401, 0.5139, 0.6674], ["La", 0.0334, 0.7427, 0.5072], ["O", 0.0472, 0.8662, 0.5587], ["O", 0.7148, 0.1247, 0.7582], ["O", 0.1228, 0.6183, 0.4572], ["La", 0.085, 0.3318, 0.673], ["La", 0.7632, 0.2404, 0.9334], ["O", 0.168, 0.6448, 0.5492], ["O", 0.2996, 0.3104, 0.8679], ["O", 0.8928, 0.6317, 0.9069], ["O", 0.6987, 0.6505, 0.731], ["O", 0.7918, 0.4862, 0.8097], ["O", 0.1263, 0.1751, 0.6268], ["O", 0.1793, 0.2041, 0.799], ["La", 0.6367, 0.9988, 0.6113], ["O", 0.6455, 0.9206, 0.8005], ["O", 0.8912, 0.8339, 0.9749], ["O", 0.4143, 0.9073, 0.84], ["O", 0.7994, 0.0083, 0.571], ["Hf", 0.3092, 0.7831, 0.8242], ["O", 0.3444, 0.5805, 0.9426], ["O", 0.3512, 0.7144, 0.64], ["O", 0.7025, 0.7088, 0.8518], ["O", 0.5915, 0.1762, 0.9675], ["O", 0.5355, 0.5596, 0.6758], ["La", 0.8274, 0.0218, 0.7989], ["O", 0.0941, 0.0212, 0.4738], ["O", 0.3718, 0.4018, 0.4721], ["La", 0.7475, 0.5318, 0.6738], ["O", 0.2503, 0.8155, 0.4877], ["O", 0.4645, 0.8184, 0.9647], ["La", 0.5041, 0.6281, 0.7492], ["O", 0.9319, 0.2353, 0.7965], ["O", 0.1834, 0.1333, 0.7134], ["O", 0.0017, 0.0303, 0.7628], ["O", 0.1787, 0.8965, 0.8279], ["La", 0.7674, 0.161, 0.6879], ["O", 0.61, 0.8952, 0.8931], ["O", 0.9769, 0.6252, 0.7365], ["O", 0.4442, 0.164, 0.7125], ["O", 0.5167, 0.4601, 0.8869], ["O", 0.4153, 0.7257, 0.5561], ["La", 0.4916, 0.7877, 0.5001], ["O", 0.2998, 0.9904, 0.9488], ["O", 0.5725, 0.9827, 0.5418], ["O", 0.9294, 0.2902, 0.9695], ["La", 0.3522, 0.29, 0.7542], ["O", 0.9184, 0.5436, 0.4859], ["O", 0.0072, 0.7013, 0.812], ["O", 0.5372, 0.3554, 0.7875], ["O", 0.4184, 0.1286, 0.8945], ["O", 0.6199, 0.2904, 0.5465], ["La", 0.2128, 0.2085, 0.5658], ["O", 0.4043, 0.2036, 0.5877], ["La", 0.7309, 0.3301, 0.7757], ["O", 0.1081, 0.6437, 0.9705], ["La", 0.7525, 0.9781, 0.5063], ["La", 0.0615, 0.845, 0.7689], ["Hf", 0.0253, 0.6638, 0.6789], ["O", 0.1851, 0.3992, 0.5638], ["Hf", 0.5747, 0.8235, 0.8402], ["O", 0.1126, 0.3589, 0.7408], ["O", 0.7457, 0.3603, 0.7067], ["O", 0.6721, 0.8151, 0.6246], ["La", 0.2788, 0.0751, 0.8406], ["La", 0.4873, 0.1491, 0.5227], ["O", 0.6094, 0.0986, 0.4616], ["La", 0.8966, 0.8254, 0.6024], ["La", 0.2915, 0.8045, 0.6958], ["O", 0.4191, 0.4935, 0.5954], ["O", 0.4215, 0.1398, 0.7986], ["O", 0.3526, 0.4971, 0.7411], ["O", 0.2512, 0.9506, 0.6503], ["La", 0.5057, 0.2722, 0.851], ["O", 0.897, 0.8844, 0.4622], ["O", 0.2874, 0.3291, 0.6719], ["O", 0.1855, 0.6103, 0.6946], ["La", 0.9746, 0.4747, 0.9455], ["La", 0.5182, 0.4889, 0.9527], ["O", 0.881, 0.4112, 0.563], ["O", 0.8968, 0.6668, 0.558], ["La", 0.5307, 0.6718, 0.6125], ["Hf", 0.0588, 0.1912, 0.7566], ["La", 0.3257, 0.1371, 0.66], ["O", 0.4702, 0.8196, 0.729], ["O", 0.1687, 0.4174, 0.9327], ["La", 0.5281, 0.021, 0.7504], ["O", 0.2576, 0.7096, 0.8753], ["La", 0.0566, 0.0207, 0.673], ["La", 0.8082, 0.2314, 0.564], ["O", 0.4663, 0.6981, 0.8172], ["O", 0.5066, 0.5848, 0.4896], ["La", 0.7697, 0.5436, 0.5328], ["O", 0.1163, 0.146, 0.8873], ["O", 0.2873, 0.1713, 0.4963], ["O", 0.9631, 0.1953, 0.7002], ["O", 0.6952, 0.773, 0.4956], ["La", 0.0095, 0.0156, 0.9236], ["O", 0.0939, 0.8436, 0.9392], ["O", 0.805, 0.1737, 0.4993], ["O", 0.6952, 0.2004, 0.6231], ["O", 0.417, 0.9755, 0.4724], ["La", 0.1474, 0.5473, 0.7649], ["La", 0.5022, 0.0069, 0.9377], ["La", 0.777, 0.8009, 0.9139], ["O", 0.4042, 0.33, 0.9724], ["La", 0.7441, 0.8411, 0.6982], ["La", 0.2276, 0.8146, 0.5872], ["O", 0.2477, 0.7344, 0.7706], ["La", 0.0594, 0.3145, 0.848], ["O", 0.6957, 0.2827, 0.8694], ["O", 0.8115, 0.0403, 0.9429], ["La", 0.3028, 0.5011, 0.877], ["La", 0.2836, 0.7754, 0.9442], ["La", 0.7422, 0.4925, 0.8745], ["O", 0.6714, 0.5196, 0.6021], ["O", 0.632, 0.0054, 0.6857], ["Hf", 0.2501, 0.9889, 0.493], ["O", 0.8588, 0.7087, 0.6638], ["O", 0.1463, 0.4924, 0.8348], ["O", 0.8493, 0.8593, 0.761], ["O", 0.0829, 0.8292, 0.6999], ["O", 0.9137, 0.3828, 0.8904], ["La", 0.0358, 0.5283, 0.5842], ["O", 0.7316, 0.4449, 0.9492], ["La", 0.8261, 0.6665, 0.7858]]}, "structure_after_r2scan": {"lattice_angstrom": [[11.771, 0.0, 0.0], [0.0, 11.771, 0.0], [0.0, 0.0, 33.44]], "sites_fractional": [["Al", 0.9914, 0.9778, 0.438], ["In", 0.2708, 0.2764, 0.4443], ["Al", 0.0037, 0.5336, 0.4435], ["In", 0.2317, 0.7313, 0.4313], ["Al", 0.5026, 0.0227, 0.4329], ["In", 0.7329, 0.2171, 0.4437], ["Al", 0.4718, 0.4932, 0.4511], ["In", 0.7678, 0.7619, 0.4379], ["As", 0.103, 0.3728, 0.4035], ["As", 0.3801, 0.1432, 0.3928], ["As", 0.1114, 0.8723, 0.3904], ["As", 0.392, 0.6198, 0.3968], ["As", 0.6115, 0.3754, 0.4056], ["As", 0.8859, 0.1226, 0.3972], ["As", 0.609, 0.8722, 0.3964], ["As", 0.8841, 0.6287, 0.3923], ["Al", 0.9997, 0.2492, 0.3537], ["In", 0.2518, 0.0035, 0.3513], ["Al", 0.998, 0.7493, 0.3488], ["In", 0.2436, 0.4941, 0.355], ["Al", 0.5056, 0.2577, 0.3524], ["In", 0.7495, 0.9993, 0.3524], ["Al", 0.4987, 0.7478, 0.3516], ["In", 0.7435, 0.494, 0.3543], ["As", 0.1142, 0.125, 0.308], ["As", 0.3858, 0.375, 0.308], ["As", 0.1142, 0.625, 0.308], ["As", 0.3858, 0.875, 0.308], ["As", 0.6142, 0.125, 0.308], ["As", 0.8858, 0.375, 0.308], ["As", 0.6142, 0.625, 0.308], ["As", 0.8858, 0.875, 0.308], ["Al", 0.0, 0.0, 0.264], ["In", 0.25, 0.25, 0.264], ["Al", 0.0, 0.5, 0.264], ["In", 0.25, 0.75, 0.264], ["Al", 0.5, 0.0, 0.264], ["In", 0.75, 0.25, 0.264], ["Al", 0.5, 0.5, 0.264], ["In", 0.75, 0.75, 0.264], ["As", 0.1142, 0.375, 0.22], ["As", 0.3858, 0.125, 0.22], ["As", 0.1142, 0.875, 0.22], ["As", 0.3858, 0.625, 0.22], ["As", 0.6142, 0.375, 0.22], ["As", 0.8858, 0.125, 0.22], ["As", 0.6142, 0.875, 0.22], ["As", 0.8858, 0.625, 0.22], ["Al", 0.0, 0.25, 0.176], ["In", 0.25, 0.0, 0.176], ["Al", 0.0, 0.75, 0.176], ["In", 0.25, 0.5, 0.176], ["Al", 0.5, 0.25, 0.176], ["In", 0.75, 0.0, 0.176], ["Al", 0.5, 0.75, 0.176], ["In", 0.75, 0.5, 0.176], ["As", 0.1142, 0.125, 0.132], ["As", 0.3858, 0.375, 0.132], ["As", 0.1142, 0.625, 0.132], ["As", 0.3858, 0.875, 0.132], ["As", 0.6142, 0.125, 0.132], ["As", 0.8858, 0.375, 0.132], ["As", 0.6142, 0.625, 0.132], ["As", 0.8858, 0.875, 0.132], ["Al", 0.0057, 0.9929, 0.0891], ["In", 0.251, 0.2529, 0.0876], ["Al", 0.0006, 0.4984, 0.0867], ["In", 0.2538, 0.7461, 0.0867], ["Al", 0.505, 0.9971, 0.0883], ["In", 0.7504, 0.2492, 0.088], ["Al", 0.4948, 0.5023, 0.0879], ["In", 0.7588, 0.7431, 0.087], ["As", 0.1198, 0.3795, 0.0416], ["As", 0.3903, 0.1224, 0.0458], ["As", 0.1116, 0.8668, 0.0422], ["As", 0.3834, 0.6195, 0.0404], ["As", 0.6101, 0.3758, 0.0453], ["As", 0.8929, 0.1189, 0.048], ["As", 0.6301, 0.8822, 0.0441], ["As", 0.9032, 0.6297, 0.0406], ["Al", 0.0162, 0.2293, 0.0039], ["In", 0.2306, 0.0197, 0.0061], ["Al", 0.0235, 0.7716, 0.9805], ["In", 0.2281, 0.5115, 0.9876], ["Al", 0.4985, 0.2462, 0.0005], ["In", 0.7962, 0.9738, 0.0007], ["Al", 0.5278, 0.7435, 0.0034], ["In", 0.7374, 0.5242, 0.0072], ["O", 0.9161, 0.8923, 0.8758], ["O", 0.2659, 0.9979, 0.5488], ["O", 0.1124, 0.1372, 0.9799], ["O", 0.623, 0.6468, 0.9821], ["La", 0.5471, 0.3498, 0.6036], ["La", 0.2584, 0.228, 0.9304], ["La", 0.0433, 0.7311, 0.8734], ["La", 0.3155, 0.5302, 0.5359], ["O", 0.9829, 0.5003, 0.6523], ["O", 0.0619, 0.7199, 0.6222], ["O", 0.8578, 0.9729, 0.6594], ["La", 0.3374, 0.5115, 0.6664], ["La", 0.0273, 0.7433, 0.5069], ["O", 0.0409, 0.8672, 0.5572], ["O", 0.7093, 0.1228, 0.758], ["O", 0.1207, 0.6153, 0.4564], ["La", 0.0834, 0.3306, 0.6721], ["La", 0.7598, 0.2419, 0.9331], ["O", 0.1601, 0.6442, 0.5484], ["O", 0.2936, 0.3118, 0.8675], ["O", 0.8904, 0.6356, 0.9071], ["O", 0.6931, 0.6461, 0.7303], ["O", 0.7887, 0.4835, 0.8096], ["O", 0.1187, 0.1741, 0.6254], ["O", 0.1745, 0.2014, 0.7979], ["La", 0.6339, 0.9982, 0.611], ["O", 0.6455, 0.9181, 0.8016], ["O", 0.8887, 0.8368, 0.9745], ["O", 0.412, 0.9086, 0.8355], ["O", 0.7949, 0.0078, 0.5697], ["Hf", 0.306, 0.7829, 0.823], ["O", 0.3415, 0.5821, 0.9435], ["O", 0.3472, 0.7126, 0.6392], ["O", 0.6993, 0.7068, 0.8513], ["O", 0.5898, 0.1749, 0.9683], ["O", 0.5319, 0.5577, 0.6738], ["La", 0.8276, 0.0191, 0.7979], ["O", 0.0893, 0.0217, 0.4727], ["O", 0.3674, 0.4045, 0.4711], ["La", 0.741, 0.5287, 0.6729], ["O", 0.2441, 0.8154, 0.487], ["O", 0.4593, 0.8218, 0.9671], ["La", 0.4991, 0.6238, 0.7499], ["O", 0.9277, 0.2292, 0.7966], ["O", 0.1793, 0.1364, 0.7119], ["O", 0.999, 0.0281, 0.7587], ["O", 0.1737, 0.8948, 0.827], ["La", 0.7618, 0.1601, 0.6874], ["O", 0.5999, 0.8884, 0.8935], ["O", 0.9728, 0.6224, 0.7356], ["O", 0.4372, 0.1583, 0.7126], ["O", 0.5088, 0.4622, 0.8874], ["O", 0.4073, 0.7235, 0.5548], ["La", 0.4896, 0.7881, 0.5008], ["O", 0.2958, 0.9927, 0.949], ["O", 0.5674, 0.9725, 0.5406], ["O", 0.926, 0.2906, 0.9698], ["La", 0.3445, 0.2857, 0.7529], ["O", 0.9107, 0.5489, 0.4831], ["O", 0.0025, 0.6987, 0.8113], ["O", 0.5337, 0.357, 0.7879], ["O", 0.4127, 0.1272, 0.8936], ["O", 0.614, 0.281, 0.5448], ["La", 0.2054, 0.2086, 0.5655], ["O", 0.4004, 0.1994, 0.587], ["La", 0.7256, 0.3272, 0.7757], ["O", 0.1057, 0.6458, 0.9706], ["La", 0.7496, 0.9744, 0.5061], ["La", 0.0563, 0.8426, 0.7679], ["Hf", 0.0196, 0.6614, 0.6782], ["O", 0.1767, 0.3996, 0.5642], ["Hf", 0.5705, 0.8206, 0.8399], ["O", 0.1088, 0.3581, 0.7405], ["O", 0.7384, 0.3585, 0.7065], ["O", 0.6665, 0.814, 0.6234], ["La", 0.2744, 0.0737, 0.8395], ["La", 0.4807, 0.1405, 0.523], ["O", 0.6057, 0.0953, 0.4606], ["La", 0.8907, 0.8246, 0.6025], ["La", 0.2878, 0.8009, 0.6953], ["O", 0.4126, 0.4917, 0.5939], ["O", 0.417, 0.1411, 0.7981], ["O", 0.3487, 0.4959, 0.74], ["O", 0.2437, 0.9479, 0.6498], ["La", 0.4988, 0.2753, 0.8507], ["O", 0.8935, 0.8828, 0.4602], ["O", 0.287, 0.3254, 0.6701], ["O", 0.1802, 0.6066, 0.6928], ["La", 0.9718, 0.4752, 0.9445], ["La", 0.5138, 0.4876, 0.9528], ["O", 0.8727, 0.4115, 0.5598], ["O", 0.8886, 0.6695, 0.5566], ["La", 0.526, 0.6686, 0.611], ["Hf", 0.0532, 0.1911, 0.7555], ["La", 0.3238, 0.1329, 0.6591], ["O", 0.4667, 0.8177, 0.7298], ["O", 0.1665, 0.4191, 0.9335], ["La", 0.5247, 0.0189, 0.752], ["O", 0.2549, 0.7125, 0.8752], ["La", 0.0511, 0.019, 0.6735], ["La", 0.8045, 0.2308, 0.5625], ["O", 0.4611, 0.6943, 0.818], ["O", 0.5105, 0.5821, 0.49], ["La", 0.7593, 0.548, 0.5305], ["O", 0.1115, 0.1466, 0.8869], ["O", 0.2821, 0.1708, 0.495], ["O", 0.9579, 0.197, 0.6993], ["O", 0.6949, 0.767, 0.495], ["La", 0.0047, 0.0174, 0.9228], ["O", 0.0907, 0.8463, 0.939], ["O", 0.8041, 0.1687, 0.4979], ["O", 0.692, 0.2013, 0.6223], ["O", 0.4111, 0.9725, 0.4703], ["La", 0.1442, 0.5463, 0.7637], ["La", 0.498, 0.0085, 0.9373], ["La", 0.7738, 0.8036, 0.9129], ["O", 0.4019, 0.3272, 0.9728], ["La", 0.7361, 0.8387, 0.6974], ["La", 0.2218, 0.8138, 0.5869], ["O", 0.2454, 0.7335, 0.7695], ["La", 0.0576, 0.3149, 0.8467], ["O", 0.6879, 0.2844, 0.8702], ["O", 0.8046, 0.0397, 0.9418], ["La", 0.2986, 0.5039, 0.8773], ["La", 0.2808, 0.7768, 0.9438], ["La", 0.7388, 0.4945, 0.874], ["O", 0.6645, 0.5191, 0.599], ["O", 0.6253, 0.0045, 0.6845], ["Hf", 0.2446, 0.9884, 0.4921], ["O", 0.8525, 0.7057, 0.6634], ["O", 0.1455, 0.4922, 0.8336], ["O", 0.8458, 0.8554, 0.7599], ["O", 0.0789, 0.8258, 0.6993], ["O", 0.9107, 0.3825, 0.8901], ["La", 0.0251, 0.5278, 0.583], ["O", 0.7285, 0.4463, 0.9493], ["La", 0.8218, 0.6633, 0.7846]]}, "definitions": "The barrier for holes is the channel's valence edge less the insulator's, and that for electrons is the insulator's conduction edge less the channel's. By our own rule, the glass's valence edge passes over one filled level for every 20 anions, which in oxides usually puts it 0.2 to 0.7 eV under the highest, and with nitrogen can put it further. Its conduction edge passes over up to as many empty levels that are spread over fewer than ten atoms.", "run_times": ["r²SCAN and HSE06 on the channel's crystal in our DFT code (8 atoms): 322 s on 16 vCPUs (Intel Xeon).", "melt, quench and vibrations of the glass with PET-MAD, 6 runs (92 atoms): 702 to 2,034 s each on 4 vCPUs (AMD EPYC, Intel Xeon).", "r²SCAN relaxation of the glass in our DFT code, 6 runs (92 atoms): 170 to 773 s each on 16 vCPUs (AMD EPYC, Intel Xeon).", "levels of the glass in our DFT code, once with HSE06 and twice with dielectric-dependent PBE0, 6 runs (92 atoms): 469 to 843 s each on 16 vCPUs (AMD EPYC, Intel Xeon).", "melt and quench of the insulator on the channel with PET-MAD, 10 runs (225 atoms): 493 to 1,191 s each on 16 vCPUs (AMD EPYC, Intel Xeon).", "r²SCAN relaxation of the stack in our DFT code, 10 runs (225 atoms): 322 to 785 s each on 16 vCPUs (AMD EPYC, Intel Xeon)."]}